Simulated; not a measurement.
{"formula": "CrSbS3", "space_group": "P2_1/m", "property": "one free layer's structure and bands, and the energy to peel it off the crystal", "method": {"name": "r²SCAN+rVV10, with HSE06 for the gap that is marked so", "program": "dft", "known_error": "Layers with moments or a Hubbard U are all but untested against measurement, and in our tests of r²SCAN+rVV10 on others its exfoliation energies lay within the wide scatter of measurements for three crystals and 35% under the one measurement for a fourth, the gaps of 11 monolayers were on average a fifth narrower than tunnelling spectra give on a substrate (which itself narrows them), and the ionisation energies of three dichalcogenides were within 0.15 eV of the usual values on a substrate, so that with the narrow gaps their affinities came out 0.4 to 0.6 eV too large, while wide-gap BN's ionisation energy was 1.5 eV too small. Those tests were all without HSE06."}, "notes": ["X lies along the layer's a, and Y along its b.", "Here k is in the reciprocal vectors of the layer's cell.", "The layer's other figures leave out spin–orbit coupling.", "The free layer keeps the order of spins that it has within the crystal, and no other was tried.", "The shortest contact between the crystal's layers is S–S.", "The layer was relaxed with about 14 Å of vacuum between its images, keeping its symmetry, and wasn't tested for distortions or unstable vibrations. Its cell is converged to about 0.3% by its stress, with any steps made between relaxations in fixed cells.", "The space group and the ground state are the bulk crystal's, as are the sizes of the errors in the later notes, though their warnings about the method hold for the layer too.", "The remaining notes are on the crystal's structure and ground state.", "Without a U, the gap in r²SCAN+rVV10 of a compound with moments on an open d shell can be several times too narrow.", "r²SCAN+rVV10 can choose the wrong magnetic order, or give one to a crystal that really has none."], "caution": "Some of these results are doubtful; see the notes after them.", "structure": {"free_layer": {"layer_group_in_its_standard_setting": "p2_1/m11", "cell": {"a": 3.62, "b": 6.513, "gamma": 90.0}, "columns": ["element", "x", "y", "height_Å", "moment_within_its_sphere_μB"], "atoms": [["Cr", 0.25, 0.9307, -1.518, 2.83], ["Cr", 0.75, 0.0693, 1.518, 2.83], ["Sb", 0.75, 0.4215, -1.795, 0.01], ["Sb", 0.25, 0.5785, 1.795, 0.01], ["S", 0.25, 0.615, -3.043, -0.05], ["S", 0.75, 0.0783, -2.887, -0.07], ["S", 0.75, 0.8011, -0.129, -0.08], ["S", 0.25, 0.1989, 0.129, -0.08], ["S", 0.25, 0.9217, 2.887, -0.07], ["S", 0.75, 0.385, 3.043, -0.05]], "relaxed_in": "r²SCAN+rVV10"}, "bulk_crystal": {"cell": {"a": 6.513, "b": 3.62, "c": 9.01, "beta": 90.33}, "sites": [["Cr", "2e", 0.0708, 0.25, 0.1685], ["Sb", "2e", 0.4192, 0.25, 0.8013], ["S", "2e", 0.0751, 0.25, 0.6796], ["S", "2e", 0.3872, 0.25, 0.3366], ["S", "2e", 0.8008, 0.25, 0.9858]], "relaxed_in": "r²SCAN+rVV10", "starting_structure": "a calculated one from the Alexandria database"}}, "values": {"exfoliation_energy_meV_per_Å2": 17.6, "exfoliation_energy_meV_per_atom": 42, "exfoliation_energy_from_a_better_stacking_meV_per_Å2": 18.2, "layer_band_gap_eV": 0.74, "layer_gap_is_direct": null, "layer_least_direct_gap_within_one_spin_eV": 0.83, "layer_least_direct_gap_at": "a point 0.4 of the way from Γ to Y", "layer_band_gap_hse06_eV": 1.19, "layer_band_gap_with_spin_orbit_eV": 0.74, "layer_ionisation_energy_eV": 5.54, "layer_electron_affinity_eV": 4.8, "layer_magnetic_order": "ferromagnetic", "layer_net_moment_μB_per_formula_unit": 3.0, "layer_thickness_between_outermost_nuclei_Å": 6.09, "layer_strain_when_freed_percent": 0.0, "layer_spacing_in_the_crystal_Å": 9.01, "shortest_contact_between_layers_Å": 3.71}, "ground_state": {"method": "r²SCAN+rVV10", "program": "dft", "energy_above_hull_meV_per_atom": 83, "magnetic_order": "ferromagnetic", "kind_of_order_is_decided_in_this_method": false}, "notes_on_the_results": {"notes": ["By an estimate from runs of rigid layers, the crystal would gain 0.6 meV/Å² by sliding its layers to another stacking.", "The layer's gap comes out indirect, with its valence top at a point near k = (0.07, 0.14) and its conduction bottom at a point 0.6 of the way from Γ to X, but by under 0.1 eV, too little for the method to settle.", "In HSE06, by the DFT code, at the same positions and without spin–orbit coupling, the layer's gap is 1.19 eV. The crystal's gap in HSE06 is 0.89 eV.", "In the DFT code's r²SCAN+rVV10, the layer's gap is 0.74 eV with spin–orbit coupling and 0.74 eV without. The run with the coupling was started with the spins along the layer's normal.", "The remaining notes are on the crystal's structure and ground state.", "The crystal lies 83 meV per atom above another structure of this formula, one from the Materials Project in space group Pnma.", "The magnetic order is undecided, since the lowest states are too close to rank with confidence.", "The gap depends on the order: in r²SCAN+rVV10 and on the same k-points, another state, with opposed spins and no net moment, has a gap that is 0.20 eV wider."]}, "run_times": {"this_property": ["r²SCAN+rVV10 single point, 11 runs (10 atoms, spin-polarised): from 8 s (180 k-points) to 16 s (45 k-points, cell with vacuum) on 16 vCPUs (AMD EPYC), summing to 2.3 min.", "r²SCAN+rVV10 relaxation in a fixed cell, 3 runs (10 atoms, 45 k-points, spin-polarised, cell with vacuum): from 17 s to 18 s (both of those: 5 steps) on 16 vCPUs (AMD EPYC), summing to 52 s.", "r²SCAN+rVV10 single point with band energies, 5 runs (10 atoms, spin-polarised, cell with vacuum): from 11 s (24 k-points, bands at 23 k-points) to 24 s (45 k-points, bands at 108 k-points) on 16 vCPUs, summing to 90 s.", "HSE06 single point with band energies, 3 runs (10 atoms, spin-polarised): from 31 s (36 k-points, bands at 8 k-points) to 49 s (18 k-points, bands at 7 k-points, cell with vacuum) on 16 vCPUs (AMD EPYC), summing to 1.9 min.", "PBEsol+U single point, 7 runs (10 atoms, spin-polarised): from 7 s to 9 s (both of those: 18 k-points) on 4 vCPUs (AMD EPYC), summing to 57 s.", "HSE06 single point (10 atoms, 18 k-points, spin-polarised, cell with vacuum): 35 s on 16 vCPUs (AMD EPYC).", "PBEsol+U search for the lowest filling of the orbitals (10 atoms, 18 k-points, spin-polarised, light settings): 7 s on 4 vCPUs (AMD EPYC).", "r²SCAN+rVV10+SOC single point with band energies (10 atoms, 24 k-points, bands at 23 k-points, cell with vacuum): 26 s on 16 vCPUs (AMD EPYC).", "Together these used 2.1 vCPU-hours."]}}